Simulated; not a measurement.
{"formula": "NaTlCaCl6", "space_group": "P-31c", "property": "electric field gradients and quadrupole couplings", "method": {"name": "r²SCAN+rVV10", "program": "dft", "known_error": "In our tests on 74 crystals, 83 quadrupole couplings of various elements lay typically 10% from the measured ones, and within 25% four times in five, though small ones can be far off."}, "notes": ["The gradients are for atoms at rest. Vzz is the tensor's principal value of largest size. A coupling is the size of eQVzz/h, for the isotope's tabulated quadrupole moment Q (Stone, IAEA, INDC(NDS)-0833, 2021).", "Spin–orbit coupling is left out, which can move the gradients at and beside Tl. In our tests it moved some heavy elements' by next to nothing, and Bi's in Bi₂Se₃ by over half.", "We haven't compared a gradient at Tl with measurement, so the known error doesn't cover it.", "The remaining notes are on the crystal's structure and ground state.", "The gap of a halide in r²SCAN+rVV10 is typically 25 to 35% too narrow, by our tests."], "values": {"sites": {"Na": {"Vzz_1e21_V_per_m2": 0.033, "asymmetry": 0.0, "isotope": "23Na", "quadrupole_coupling_size_MHz": 0.083, "highest_NQR_line_MHz": 0.042}, "Tl": {"Vzz_1e21_V_per_m2": 1.11, "asymmetry": 0.0}, "Ca": {"Vzz_1e21_V_per_m2": 0.66, "asymmetry": 0.0, "isotope": "43Ca", "quadrupole_coupling_size_MHz": 0.65, "highest_NQR_line_MHz": 0.139}, "Cl": {"Vzz_1e21_V_per_m2": 12.6, "asymmetry": 0.51, "Vzz_axis": "towards a neighbouring Tl", "isotope": "35Cl", "quadrupole_coupling_size_MHz": 24.9, "highest_NQR_line_MHz": 13.0}}}, "structure": {"cell": {"a": 6.785, "c": 12.031}, "sites": [["Na", "2b", 0, 0, 0], ["Tl", "2c", "1/3", "2/3", 0.25], ["Ca", "2d", "2/3", "1/3", 0.25], ["Cl", "12i", 0.0138, 0.3553, 0.1265]], "relaxed_in": "r²SCAN+rVV10", "starting_structure": "a calculated one from the Alexandria database"}, "ground_state": {"method": "r²SCAN+rVV10", "program": "dft", "energy_above_hull_meV_per_atom": 8, "magnetic_order": "none"}, "notes_on_the_results": {"notes": ["By Löwdin's projections, Cl's p orbital along the axis of Vzz holds 1.69 electrons, and the two across it 1.90 each on average. These counts move charge from anions to cations, so they compare only between sites with like neighbours, and to about 0.03 electron. In our tests such counts followed large changes of a gradient, but not always those of about 10%."]}, "run_times": {"this_property": ["r²SCAN+rVV10 single point with electric field gradients (18 atoms, 108 k-points): 10 s on 16 vCPUs (Intel Xeon).", "r²SCAN+rVV10 single point (18 atoms, 108 k-points): 14 s on 16 vCPUs (Intel Xeon).", "Together these used 6.4 vCPU-minutes."]}}